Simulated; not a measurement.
{"formula": "Ba3Nb4O12", "space_group": "Im-3m", "property": "relaxed structure and formation energy", "method": {"name": "r²SCAN", "program": "dft", "known_error": "On oxides and halides in our tests, it missed measured formation enthalpies by 0.07 eV per atom and volumes by 1% on average. Its competing phases and elements may have used any of our builds. Put on one zero, their energies agreed within 0.13 meV per atom in nine of ten, but about one magnetic run in fifty ended in another state."}, "notes": ["A learned potential took the relaxation's first steps, and DFT finished it. No distortion of lower symmetry was looked for, except any that an order of spins or orbitals brings, so the crystal may be unstable against one.", "The hull is built from a list of measured and predicted phases of these elements, in the same method. Most of those were relaxed by a learned potential and then loosely by DFT, which in a few left the potential's cell as it was.", "In our tests the cohesive energies of 22 transition metals missed by 0.4 eV per atom on average, and a compound carries its elements' errors in proportion.", "The states at the Fermi level are averaged over about 0.1 eV.", "The formation energy is relative to bcc Ba, bcc Nb and O₂ molecules.", "Our list of phases has no other structure of this formula, so none was compared."], "values": {"formation_energy_eV_per_atom": -3.112, "energy_above_hull_meV_per_atom": 11, "cohesive_energy_eV_per_atom": 6.58, "band_gap_eV": 0.0, "states_at_fermi_level_per_eV_per_atom": 0.2, "unenhanced_sommerfeld_coefficient_mJ_per_K2_per_mol_of_atoms": 0.46, "density_g_per_cm3": 6.09, "volume_Å3_per_atom": 14.0, "magnetic_order": "none", "dimensions_of_bonding": 3, "is_polar": false, "nearest_neighbours_Å": {"Nb–O": 2.03, "Ba–O": 2.82}, "neighbours": {"Ba": "12 O (4 at 2.82 and 8 at 2.87 Å) [BaO₁₂ cuboctahedron]", "Nb": "6 O at 2.03 Å [NbO₆ octahedron]", "O": "2 Nb at 2.03 Å (177° apart) and 3 Ba (1 at 2.82 and 2 at 2.87 Å)"}, "shortest_distances_of_other_pairs_Å": {"Ba–Nb": 3.51}, "lowest_mixture_of_other_formulas": [{"formula": "Ba9Nb10O30", "space_group": "P-1", "share_of_atoms": 0.645, "formation_energy_eV_per_atom": -3.124, "structure_is_from": "the Materials Project"}, {"formula": "BaNb2O6", "space_group": "P2_1/c", "share_of_atoms": 0.355, "formation_energy_eV_per_atom": -3.121, "structure_is_from": "the Materials Project"}], "energy_above_that_mixture_meV_per_atom": 11}, "structure": {"cell": {"a": 8.104}, "sites": [["Ba", "6b", 0, 0.5, 0.5], ["Nb", "8c", 0.25, 0.25, 0.25], ["O", "24h", 0, 0.2541, 0.2541]], "relaxed_in": "r²SCAN", "before_relaxation": {"source": "a calculated one from the Alexandria database", "space_group": "Im-3m", "cell": {"a": 8.213}, "sites": [["Ba", "6b", 0, 0.5, 0.5], ["Nb", "8c", 0.25, 0.25, 0.25], ["O", "24h", 0, 0.2542, 0.2542]]}}, "notes_on_the_results": {"notes": ["Through its 12 O, Ba shares faces with 4 Ba and 8 Nb, and corners with 8 Ba. Through its 6 O, Nb shares faces with 6 Ba, and corners with 6 Nb (Nb–O–Nb 177°).", "The relaxed crystal is itself among the listed phases, one from Alexandria.", "No lower state came from starting with parallel or opposed spins. The first, coarse run had moments, which died in the relaxation.", "Its electrons could fill whole bands, but these overlap the next by at least 1.84 eV."]}, "run_times": {"relaxation_and_ground_state": ["The learned potential PET-MAD, first guess at the structure, which DFT may not use (19 atoms): 12 s on 4 vCPUs (Intel Xeon).", "r²SCAN single point, 9 runs: from 6 s (19 atoms, 4×4×4 k-mesh, light settings) to 37 s (19 atoms, 4×4×4 k-mesh, spin-polarised, light settings) on 4 vCPUs, summing to 2.9 min.", "r²SCAN relaxation (19 atoms, 6×6×6 k-mesh, spin-polarised, 4 steps): 15 s on 16 vCPUs (Intel Xeon).", "r²SCAN relaxation (19 atoms, 6×6×6 k-mesh, spin-polarised, 4 steps): 4 s on one H100 GPU.", "r²SCAN single point with band energies (19 atoms, 6×6×6 k-mesh, bands at 50 k-points): 17 s on 4 vCPUs (Intel Xeon 6975P-C).", "Together these used 18 vCPU-minutes and 4 s of an H100."]}}